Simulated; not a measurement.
{"formula": "Ag3AsS4", "space_group": "I-42m", "property": "large polarons", "method": {"name": "r²SCAN, by Fröhlich's model and Feynman's solution of it, from the band masses, the Born charges and the vibrations at Γ", "program": "dft", "known_error": "In our tests on six simple semiconductors and halides, the electrons' coupling lay within 20% of the value that follows from measurements in five (listed by Devreese, arXiv:cond-mat/0004497) and was half of it in CuCl (whose measured phonon we took from memory), and holes, edges of d or f bands and compounds of Pb, Bi or Po weren't tested."}, "notes": ["Spin–orbit coupling is left out. Where an edge is made of the levels of As, other than s levels, it can change that carrier's mass severalfold, and the other values change with the mass.", "Masses are in electron masses, at the polar phonons' energy from each band edge, and α is the Fröhlich coupling. The model leaves out short-range forces, which can trap a carrier whatever its α.", "Here k is in the reciprocal vectors of the cell that is given.", "The remaining notes are on the crystal's structure and ground state.", "r²SCAN puts Cu's and Ag's filled d levels too high, so such a compound's gap is typically 0.6 to 1.1 eV too narrow, and can close."], "caution": "Some of these results are doubtful; see the notes after them.", "values": {"electron_frohlich_coupling": 0.288, "electron_polaron_binding_meV": 7.7, "electron_polaron_mass_m_e": 0.17, "hole_frohlich_coupling": null, "hole_polaron_binding_meV": null, "hole_polaron_mass_m_e": null, "mean_longitudinal_polar_phonon_meV": 27}, "structure": {"cell": {"a": 5.726, "c": 11.098}, "sites": [["Ag", "2a", 0, 0, 0], ["Ag", "4d", 0, 0.5, 0.25], ["As", "2b", 0, 0, 0.5], ["S", "8i", 0.222, 0.222, 0.3851]], "relaxed_in": "r²SCAN", "starting_structure": "a calculated one from the Open Quantum Materials Database"}, "ground_state": {"method": "r²SCAN", "program": "dft", "energy_above_hull_meV_per_atom": 10, "magnetic_order": "none"}, "notes_on_the_results": {"notes": ["ε∞ is 8.03 and ε₀ is too large to be sure of, and 1/ε∞ − 1/ε₀, as a mean over directions, is 0.0307. The longitudinal polar modes that screen most lie between 15 and 47 meV. One mean stands for them only roughly.", "Electrons, at Γ: the conductivity mass is 0.16, and α uses ⟨√m⟩² = 0.16. Summed over the polar modes, α is 0.29, and with a mean phonon of 27 meV the length √(ħ/2mω) is 30.0 Å. The polaron is bound by 7.7 meV, and its mass is 0.17.", "Holes, at a point near k = (0.58, 0, 0): the conductivity mass is 0.94, and α uses ⟨√m⟩² = 1.0. Summed over the polar modes, α is 0.72, and with a mean phonon of 27 meV the length √(ħ/2mω) is 11.9 Å. The polaron is bound by 19.3 meV, and its mass is 1.1. None of these numbers for the holes counts as a value, since in r²SCAN another valley at Γ, or a flat stretch of the band, lies within 0.05 eV of their edge, and the model leaves that out.", "The lowest vibration at Γ, at 7i cm⁻¹, is too near zero to tell whether the crystal would distort.", "With so narrow a calculated gap, ε∞ and a light band's mass can be far off, and the polarons' values with them.", "The remaining notes are on the crystal's structure and ground state.", "The crystal lies 10 meV per atom above another structure of this formula, a measured one (COD 1509825) in space group Pmn2_1."]}, "run_times": {"this_property": ["r²SCAN DFPT Γ-point phonons, permittivity and Born charges with their ground state (8 atoms, 200 k-points, further k-points of its own for the field's response): 64 s on 16 vCPUs (AMD EPYC).", "r²SCAN DFPT Γ-point phonons with their ground state (8 atoms, 864 k-points): 2.6 min on 16 vCPUs (Intel Xeon).", "r²SCAN single point with band energies, 5 runs (8 atoms, 147 k-points): from 10 s (bands at 1 k-point) to 23 s (bands at 49 k-points) on 4 vCPUs (AMD EPYC), summing to 82 s.", "Together these used 65 vCPU-minutes."]}}